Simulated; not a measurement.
{"material": "amorphous Sc₀.₆Si₀.₄O₁.₀₃N₀.₄₄ on SiGe₃", "family": "amorphous insulators on silicon, germanium and other cubic channels", "design": {"channel": "SiGe3", "host": "Sc", "guest": "Si", "share": 0.4, "nitrogen": 0.3}, "what": "band alignment of amorphous Sc₀.₆Si₀.₄O₁.₀₃N₀.₄₄ and SiGe₃(001), as the mean of 10 stacks", "method": "A stack is periodic, with two abrupt interfaces on SiGe₃(001), and has no native oxide, interlayer, hydrogen or fixed charge. The insulator has just enough extra anions to take the electrons of the faces' cut bonds. The channel is an unstrained, ordered cell of eight atoms, and not a random alloy. The insulator was melted and quenched between the faces by the learned potential PET-MAD, with every mass set to 25 u, under restraints that keep the channel whole, its back bonds free of anions, the anions apart and the film unpolarised. Then r²SCAN relaxed it for up to about eight steps at one k-point, with the channel's inner planes held, and lined up the two sides by the potentials at their atoms. The insulator's edges are medians over 6 cells of the glass alone, which PET-MAD quenched and r²SCAN relaxed. They are from PBE0 with 1/ε∞ of exact exchange, in one snapshot of PET-MAD's zero-point and 300 K vibrations. The channel's edges are HSE06's at r²SCAN's lattice, with the valence edge raised as spin–orbit coupling raises r²SCAN's. The code is our DFT code, but for the channel's lattice and spin–orbit shift and the glass's ε∞, which are VASP's. The optical permittivity is from r²SCAN in VASP.", "check_against_measurements": {"summary": "This method failed its check, against internal photoemission from one group on 12 channels and photoemission from seven groups on silicon. Between channels, a change in the insulator's conduction edge over the channel's valence edge was 0.68 eV off (root mean square), where 0.5 was allowed and predicting no change gives 0.70. A change of insulator was 0.69 eV off for electrons, against 0.64, and 0.87 for holes, against 0.92. Without silica, both were about twice as far off as predicting no change. Against internal photoemission, the conduction edges of insulators other than silica lay 0.5 eV too low on silicon, on average, and 0.5 eV too high on germanium. Barriers for holes were 0.7 eV too high on average, and Al₂O₃'s and HfO₂'s on silicon 0.9 to 2.3 eV too high. Nine of the alloy channels weren't compared, SiGe among them. The channel's gap, which the barrier for electrons subtracts, is unchecked, as are the density, the permittivity and the bonds.", "properties": {}}, "caveats": ["The potential feels no long-range field, and it sets where the ions near the interface end up, and so the interface's dipole. Melting eight pairs again in r²SCAN moved their mean barriers by up to 0.7 eV, and the standard errors leave that out.", "A stack has a gap if r²SCAN gives it over 0.3 eV at its one k-point. The others are averaged in, and the mean is unsound if they are the majority.", "By our own rule, a cell is partly crystallised if its cations' strongest Bragg peak is over half a perfect crystal's. Glassy ones have 0.15 to 0.4 of it, and some lie between.", "The hybrid's gaps of these glasses can miss those of real films by about 2 eV either way. Silica's is 9.9 eV against a measured 8.9 (Afanas'ev and Stesmans, 2000)."], "percent_of_stacks_with_a_gap": 70.0, "channel_gap_ev": 0.817, "values": {"electron_barrier_ev": 2.571, "hole_barrier_ev": 1.9, "insulator_gap_ev": 5.288, "density_g_cm3": 3.23, "optical_permittivity": 3.908}, "standard_errors_of_sampling": {"electron_barrier_ev": 0.173, "hole_barrier_ev": 0.169, "insulator_gap_ev": 0.101, "density_g_cm3": 0.047, "optical_permittivity": 0.054}, "standard_deviation_between_stacks_ev": 0.51, "with_the_glass_edges_from": {"r2scan": {"electron_barrier_ev": 1.692, "hole_barrier_ev": 1.045}, "hse06": {"electron_barrier_ev": 2.114, "hole_barrier_ev": 1.606}, "dielectric_dependent_pbe0_at_rest": {"electron_barrier_ev": 2.485, "hole_barrier_ev": 2.015}}, "partly_crystallised_but_counted_with_the_rest": {"stacks": "0 of 10", "cells_of_the_glass": "0 of 6"}, "definitions": "The barrier for holes is the channel's valence edge less the insulator's, and that for electrons is the insulator's conduction edge less the channel's. By our own rule, the glass's valence edge passes over one filled level for every 20 anions, which in oxides usually puts it 0.2 to 0.7 eV under the highest, and with nitrogen can put it further. Its conduction edge passes over up to as many empty levels that are spread over fewer than ten atoms.", "run_times": ["r²SCAN and HSE06 on the channel's crystal in our DFT code (8 atoms): 227 s on 16 vCPUs (AMD EPYC).", "melt, quench and vibrations of the glass with PET-MAD, 6 runs (112 atoms): 1,580 to 2,376 s each on 4 vCPUs (AMD EPYC, Intel Xeon).", "r²SCAN relaxation of the glass in our DFT code, 6 runs (112 atoms): 109 to 357 s each on 16 vCPUs (AMD EPYC, Intel Xeon).", "levels of the glass in our DFT code, once with HSE06 and twice with dielectric-dependent PBE0, 6 runs (112 atoms): 243 to 431 s each on 16 vCPUs (AMD EPYC, Intel Xeon).", "melt and quench of the insulator on the channel with PET-MAD, 10 runs (238 atoms): 592 to 5,732 s each on 16 vCPUs (AMD EPYC, Intel Xeon).", "r²SCAN relaxation of the stack in our DFT code, 10 runs (238 atoms): 177 to 465 s each on 16 vCPUs (AMD EPYC, Intel Xeon)."]}